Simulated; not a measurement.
{"guest": "Hf", "charge": "0", "method": "Plane-wave PAW DFT in our DFT code, at Γ, in fixed periodic cells with one added atom of the guest. Many starts were proposed by a learned potential, and r²SCAN found every structure here, with a cutoff of 330 eV, coarse grids and a held total spin. Energies are single points at those structures, with a free spin and the program's search for lower electronic states, in r²SCAN, r²SCAN+rVV10 and PBEsol at 570 eV, and in HSE06 and DD-PBE0 at 510 eV. (The cutoffs are smooth, and the program's warnings quote their upper ends, 10% higher.) Another method may prefer another site, spin or path than r²SCAN's. DD-PBE0 is PBE0 with 1/ε∞ of exact exchange, here 0.43. A full shell with a wide gap was tested for a magnetic state only in r²SCAN. There is no spin–orbit coupling, and no thermal or zero-point term. A cell's highest filled and lowest empty Kohn–Sham levels are given where they lie at the guest, shifted for its images, which can put them outside the gap.", "cells": "The film is modelled by 5 periodic cells, with no surface, which were chosen from 12 for a low energy and a wide gap. Each was built from chosen groups, with no dangling bond, by Wooten, Winer and Weaire's bond switching on our own rough springs, at a chosen 2.2 g/cm³, so its chemistry is assumed, and a deposited film has more defects. The learned potential PET-MAD-S 1.6 then relaxed each, with or without a brief anneal, and kept whichever of 30 or more local disturbances lowered it, and r²SCAN+rVV10 relaxed it to zero stress. This record uses 2 of them.", "check_against_measurements": "This film and charge haven't been checked. In the method's main check, which it missed, singly charged ions' barriers in SiO₂ and As₂Se₃ were about a quarter too low. Six looser comparisons were from 56% too low to 31% too high, and four disputed or doubtful measurements were missed by factors of 2 to 9.", "known_errors": "Cells' barriers scatter by a median 21% of their mean. A missed chain leaves a barrier too high, and a missed site too low. Searched twice as hard from another seed, 11 barriers under 2.8 eV moved by a mean of 7% (37% at worst). Higher ones are usually too high: 11 moved by a mean of 12% (39% at worst), mostly downwards. The RPA, at r²SCAN's structures, differed from 113 full shells' barriers by a mean of 4%, and VASP's r²SCAN from 14 barriers by 1%. In cells four times as large, 9 barriers at charge +1 moved by a mean of 1.4%, and 3 other saddles weren't found again. Real films have rarer and deeper traps, and other defects, than a few small cells do.", "film_alone": {"atoms_in_a_cell": {"Si": 40, "O": 70}, "density_g_per_cm3": 2.28, "r²SCAN_permittivity_at_Γ_as_a_median_of_three_cells": {"static": 4.16, "optical": 2.35}, "gap_at_Γ_eV": {"r²SCAN": 4.88, "r²SCAN+rVV10": 4.83, "PBEsol": 4.38, "HSE06": 5.78, "DD-PBE0": 8.06}}, "definitions": "A cell's barrier is the highest top on the lowest chain of hops found that takes the guest from its lowest site to a site at least 10 Å away, and counts from the lowest site. The search, in r²SCAN, pulled the guest from the low sites in many directions, ran elastic bands between some of them, converged the saddles that mattered, and relaxed to both sides of each. The other methods were run only at the first site and r²SCAN's one or two highest tops, so they can miss their own highest. It's that atom's own barrier, with no field and no other defect. The charge is the whole cell's, and the barrier has no correction for its images. The film's strain energy is that of its atoms as they stand, with the guest taken away, over the untouched film. Its lasting change compares the last site with the first, each emptied and relaxed. Two of the film's atoms count as bonded up to 0.33 Å over their covalent radii's sum, unless both are Si, Ge, B or P and they share two or more N, O or C neighbours. A bond is listed as broken or made only if their distance also changes by over 0.5 Å, and a metal's contacts with metals, Si or Ge aren't listed.", "this_charge's_mean_energy_over_the_stablest_at_mid-gap_eV": {"r²SCAN": 0.0, "HSE06": 0.0}, "mean_barrier_eV": {"r²SCAN": 4.61, "r²SCAN+rVV10": 4.56, "PBEsol": 4.02, "HSE06": 4.71, "DD-PBE0": 4.9}, "methods_spread_percent_of_r²SCAN's": 19, "methods_agree_on_the_cells'_order": true, "rates": {"about": "log₁₀ of the rate a second of such a move, from each method's mean barrier, with an assumed prefactor of 10¹³ a second, no field, and the film and the charge unchanged. An error of 0.2 eV is 1.5 powers of ten at 400 °C.", "100 °C": {"r²SCAN": -49.3, "r²SCAN+rVV10": -48.6, "PBEsol": -41.3, "HSE06": -50.6, "DD-PBE0": -53.2, "r²SCAN's_slowest_and_fastest_cells": [-56.3, -42.1]}, "400 °C": {"r²SCAN": -21.5, "r²SCAN+rVV10": -21.1, "PBEsol": -17.1, "HSE06": -22.3, "DD-PBE0": -23.7, "r²SCAN's_slowest_and_fastest_cells": [-25.4, -17.6]}}, "by_cell": {"cell 1": {"search": "10 paths that a learned potential proposed, 638 pulls (232 of them drawing together atoms of the film that had lost a bond) and 31 bands met 429 sites and 63 converged saddles, in 37,173 force calls, of which the last 4,585 gained little or nothing.", "barrier_eV": {"r²SCAN": 4.08, "r²SCAN+rVV10": 4.05, "PBEsol": 3.67, "HSE06": 4.17, "DD-PBE0": 4.22}, "r²SCAN": {"lowest_site": {"film's_bonds_changed": {"broken": {"Si–O": 3}, "made": {"Si–Si": 1}}, "neighbours_Å": "O 1.92, O 1.93, O 2.00, O 2.16, O 2.32, O 2.50", "cell's_moment_μB": 0, "highest_filled_level": {"over_the_film's_valence_edge_eV": 0.57, "share_on_the_guest": 0.01}, "lowest_empty_level": {"over_the_film's_valence_edge_eV": 4.64, "share_on_the_guest": 0.39}, "film's_strain_energy_eV": 17.46, "atoms_within_3.6_Å_of_the_guest_xyz": "O -1.18 0.15 1.51; O -1.31 0.72 -1.23; O 0.47 1.94 0.05; O 2.10 -0.14 0.49; O 1.02 -1.89 -0.88; O 0.65 -1.90 1.49; Si 2.14 -1.95 0.57; Si -2.07 2.16 -0.87; O -2.46 -1.96 -0.46; O 1.50 0.85 -2.79; Si -1.28 0.07 3.11; Si 3.24 0.96 -0.02; Si 1.42 3.03 0.73; Si 0.30 -3.29 -1.42"}, "highest_top": {"distance_from_the_lowest_site_Å": 8.9, "film's_bonds_changed_since_then": {"broken": {"Si–O": 4}, "made": {"Si–O": 5}}, "neighbours_Å": "O 1.89, O 1.92, O 1.99, O 2.13, O 2.43, O 2.78, O 2.93", "cell's_moment_μB": 0, "highest_filled_level": {"over_the_film's_valence_edge_eV": 1.39, "share_on_the_guest": 0.01}, "lowest_empty_level": {"over_the_film's_valence_edge_eV": 4.31, "share_on_the_guest": 0.6}, "film's_strain_energy_eV": 18.96, "atoms_within_3.6_Å_of_the_guest_xyz": "O 0.17 1.04 1.57; O 1.02 -1.62 0.09; O -1.41 -1.37 0.33; O -0.53 1.78 -1.04; O -0.15 -0.94 -2.24; O -2.64 0.86 0.13; O 2.09 1.64 -1.25; Si -0.31 -2.92 0.20; Si -2.84 -0.64 0.75; Si 1.23 2.75 -0.48; Si -2.16 2.01 -0.95; O 1.47 -1.24 2.58; Si -0.52 -2.65 -2.11; Si 0.44 1.94 2.89; Si -0.14 0.13 -3.56"}, "hops": [{"top_eV": 3.93, "neighbours_at_the_top_Å": "O 1.89, O 2.13, O 2.21, O 2.31, O 2.57, O 2.69", "next_site_eV": 1.58, "neighbours_there_Å": "O 1.91, O 1.95, O 2.05, O 2.39, O 2.54, Si 2.84", "guest_moves_Å": 4.9, "film's_largest_move_Å": 1.9, "lesser_sites_passed": 7}, {"top_eV": 2.98, "top_is": "the highest point of a pull or a band, as no saddle converged", "neighbours_at_the_top_Å": "O 1.90, O 2.08, O 2.08, O 2.64, O 2.80", "next_site_eV": 0.83, "neighbours_there_Å": "O 1.99, O 1.99, O 2.01, O 2.25, O 2.57, Si 2.62", "guest_moves_Å": 3.7, "film's_largest_move_Å": 2.2, "lesser_sites_passed": 6}, {"top_eV": 3.69, "neighbours_at_the_top_Å": "O 1.84, O 1.93, O 2.66, Si 2.68, O 2.73, O 2.88", "next_site_eV": 1.54, "neighbours_there_Å": "O 1.87, O 1.92, O 2.21, O 2.33, Si 2.77, O 2.98", "guest_moves_Å": 1.3, "film's_largest_move_Å": 1.3, "lesser_sites_passed": 1}, {"top_eV": 3.35, "neighbours_at_the_top_Å": "O 1.78, O 1.97, O 2.43, O 2.44, O 2.58, Si 2.63", "next_site_eV": 1.9, "neighbours_there_Å": "O 1.93, O 1.95, O 1.97, O 2.32, O 2.40, Si 2.69", "guest_moves_Å": 3.6, "film's_largest_move_Å": 4.9, "lesser_sites_passed": 6}, {"top_eV": 4.08, "top_is": "the highest point of a pull or a band, as no saddle converged", "neighbours_at_the_top_Å": "O 1.89, O 1.92, O 1.99, O 2.13, O 2.43, O 2.78, O 2.93", "next_site_eV": 1.3, "neighbours_there_Å": "O 1.92, O 1.93, O 2.09, O 2.21, O 2.29, O 2.31", "guest_moves_Å": 1.3, "film's_largest_move_Å": 1.4, "lesser_sites_passed": 3}, {"top_eV": 3.26, "top_is": "the highest point of a pull or a band, as no saddle converged", "neighbours_at_the_top_Å": "O 2.00, O 2.00, O 2.04, O 2.18, Si 2.82", "next_site_eV": 2.66, "neighbours_there_Å": "O 1.89, O 1.90, O 2.19, O 2.63, O 2.63, Si 2.71", "guest_moves_Å": 3.4, "film's_largest_move_Å": 2.1, "lesser_sites_passed": 5}], "film's_bonds_changed_at_the_end": {"broken": {"Si–O": 4}, "made": {"Si–O": 5}}, "lasting_change_in_the_film_eV": 7.18}}, "cell 2": {"search": "7 paths that a learned potential proposed, 995 pulls (395 of them drawing together atoms of the film that had lost a bond) and 37 bands met 605 sites and 80 converged saddles, in 51,343 force calls, of which the last 14,853 gained little or nothing.", "barrier_eV": {"r²SCAN": 5.13, "r²SCAN+rVV10": 5.07, "PBEsol": 4.38, "HSE06": 5.25, "DD-PBE0": 5.58}, "r²SCAN": {"lowest_site": {"film's_bonds_changed": {"broken": {"Si–O": 4}, "made": {"Si–Si": 1, "Si–O": 1}}, "neighbours_Å": "O 1.91, O 1.92, O 1.94, Si 2.66", "cell's_moment_μB": 0, "highest_filled_level": {"over_the_film's_valence_edge_eV": 0.53, "share_on_the_guest": 0.24}, "lowest_empty_level": {"over_the_film's_valence_edge_eV": 4.12, "share_on_the_guest": 0.44}, "film's_strain_energy_eV": 14.59}, "highest_top": {"distance_from_the_lowest_site_Å": 8.4, "film's_bonds_changed_since_then": {"broken": {"Si–Si": 2, "Si–O": 3}, "made": {"Si–Si": 1, "Si–O": 6}}, "neighbours_Å": "O 1.96, O 2.15, O 2.21, O 2.21, Si 2.58", "cell's_moment_μB": 0, "highest_filled_level": {"over_the_film's_valence_edge_eV": 2.46, "share_on_the_guest": 0.41}, "lowest_empty_level": {"over_the_film's_valence_edge_eV": 3.75, "share_on_the_guest": 0.4}, "film's_strain_energy_eV": 10.1}, "hops": [{"neighbours_at_the_top_Å": "O 1.92, O 1.93, O 2.38, Si 2.55, O 2.60, O 2.85", "neighbours_there_Å": "O 1.91, O 2.03, O 2.05, O 2.19, O 2.46, Si 2.51", "guest_moves_Å": 2.2, "film's_largest_move_Å": 1.9, "lesser_sites_passed": 1}, {"top_is": "the highest point of a pull or a band, as no saddle converged", "neighbours_at_the_top_Å": "O 1.99, O 2.19, O 2.21, Si 2.61", "neighbours_there_Å": "O 1.95, O 1.95, O 2.38, Si 2.63, Si 2.76", "guest_moves_Å": 3.3, "film's_largest_move_Å": 2.6, "lesser_sites_passed": 5}, {"top_is": "the highest point of a pull or a band, as no saddle converged", "neighbours_at_the_top_Å": "O 2.06, O 2.21, O 2.27, Si 2.60, Si 2.60", "neighbours_there_Å": "O 1.97, O 2.07, O 2.26, O 2.44, Si 2.55, Si 2.66, O 2.69", "guest_moves_Å": 2.3, "film's_largest_move_Å": 1.3, "lesser_sites_passed": 3}, {"neighbours_at_the_top_Å": "O 1.92, O 2.22, O 2.27, O 2.31, Si 2.57, O 2.99, Si 3.32", "neighbours_there_Å": "O 1.95, O 1.99, O 2.25, O 2.29, Si 2.71, Si 2.84", "guest_moves_Å": 0.5, "film's_largest_move_Å": 1.6, "lesser_sites_passed": 1}, {"neighbours_at_the_top_Å": "O 1.89, O 2.26, O 2.29", "neighbours_there_Å": "O 1.89, O 1.89, O 2.29, O 2.40, O 2.44, Si 2.82", "guest_moves_Å": 4.1, "film's_largest_move_Å": 1.5, "lesser_sites_passed": 3}, {"neighbours_at_the_top_Å": "O 1.96, O 2.15, O 2.21, O 2.21, Si 2.58", "guest_moves_Å": 8.2, "film's_largest_move_Å": 6.9, "lesser_sites_passed": 13}], "film's_bonds_changed_at_the_end": {"broken": {"Si–Si": 1, "Si–O": 5}, "made": {"Si–O": 5}}, "lasting_change_in_the_film_eV": -1.9}}}, "doubts": ["Some of these results are doubtful; see the notes after them."], "notes_on_the_results": {"doubts": ["The highest top in cell 1 is the highest point of a pull or a band, as no saddle converged, so it's rough.", "In cell 1 the guest leaves the film damaged, so a lower way probably exists, which may be a collective one."]}, "run_times": ["further relaxations at one charge, in r²SCAN at the searches' cutoff, in our DFT code, 2 runs (111 atoms): 94 to 98 s each on one H100.", "a stretch of the search for hops, in r²SCAN at the searches' cutoff, in our DFT code, 6 runs (111 atoms): 507 to 3,648 s each on one H100.", "searches for saddles and their ends with a learned potential, and not DFT, 4 runs (111 atoms): 634 to 798 s each on one shared H100.", "saddles from proposed paths, in r²SCAN at the searches' cutoff, in our DFT code, 2 runs (111 atoms): 201 to 330 s each on one H100.", "bands that could complete a lower chain, in r²SCAN at the searches' cutoff, in our DFT code, 2 runs (111 atoms): 40 to 85 s each on one H100.", "single points in r²SCAN, with the search for lower states, in our DFT code, 8 runs (110 to 111 atoms): 123 to 1,937 s each on 8 vCPUs (AMD EPYC 9755).", "single points in r²SCAN, then r²SCAN+rVV10, then PBEsol, with the search for lower states, in our DFT code, 5 runs (111 atoms): 216 to 471 s each on 8 vCPUs (AMD EPYC 9755).", "single points in HSE06, then DD-PBE0, with the search for lower states, in our DFT code, 5 runs (111 atoms): 27 to 39 s each on one H100.", "relaxations of the film with the guest taken out, in r²SCAN at the searches' cutoff, in our DFT code, 2 runs (110 atoms): 339 to 523 s each on 4 vCPUs (AMD EPYC 9755)."]}